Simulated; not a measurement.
{"formula": "CaO3", "space_group": "Aea2", "property": "phonon spectrum", "method": {"name": "harmonic phonons by finite displacements in r²SCAN", "program": "The DFT code for the forces and phonopy 4.13 for the interpolation, with our own scripts for the force constants and sums", "known_error": "In our tests of r²SCAN on insulators without moments, the highest optical frequency at Γ, without any longitudinal shift, was typically 1.3% from the measured one (91 crystals) and the entropy at 298 K 1.2% (62), with nine in ten within about 6 and 4%, but one soft polar mode was 30% too low."}, "notes": ["The force constants are from frozen waves at 10 distinct wavevectors, on a superlattice that is at least 11 Å across.", "The LO–TO splitting is from Born charges and ε∞ found by perturbation theory with r²SCAN.", "The sums over the modes are given whether or not the crystal survives to each temperature, and leave out anharmonicity and thermal expansion.", "An instability between the calculated wavevectors could be missed, as could a weak one to a uniform strain.", "The Debye temperature is that of a Debye spectrum with the same mean frequency, and can lie far from the usual one, which rests on the sound waves.", "The dispersion's lines are in the reciprocal axes of the conventional cell, and run from Γ up to the wave that doubles the primitive cell. A point with * is interpolated, which is least sure for the lowest branches, and can make a real mode imaginary. At ζ = 0 the longitudinal modes have their shift for that direction.", "Wavevectors q are in the reciprocal axes of the conventional cell.", "The remaining notes are on the crystal's structure and ground state.", "The gap in r²SCAN is typically 20 to 30% too narrow, by our tests."], "values": {"has_imaginary_modes": false, "highest_frequency_cm-1": 928, "optical_frequencies_at_gamma_cm-1": [92, 148, 162, 166, 175, 180, 237, 256, 259, 291, 315, 320, 360, 364, 364, 557, 574, 769, 772, 916, 928], "frequencies_at_zone_boundary_cm-1": {"q = (1/2, 1/2, 1/2)": [78, 78, 112, 112, 136, 136, 180, 180, 258, 258, 297, 297, 309, 309, 356, 356, 362, 362, 571, 571, 773, 773, 918, 918], "q = (1/2, 0, 0)": [97, 97, 98, 98, 142, 142, 173, 173, 187, 187, 264, 264, 300, 300, 350, 350, 412, 412, 566, 566, 777, 777, 922, 922], "q = (0, 0, 1)": [109, 123, 134, 143, 148, 151, 215, 223, 243, 254, 254, 277, 285, 299, 325, 354, 357, 361, 577, 582, 767, 773, 914, 915], "q = (0, 1/2, 1/2)": [112, 112, 135, 135, 156, 156, 184, 184, 213, 213, 279, 279, 306, 306, 347, 347, 380, 380, 572, 572, 774, 774, 918, 918], "q = (1/2, 0, 1)": [115, 115, 156, 156, 189, 189, 206, 206, 223, 223, 265, 265, 295, 295, 350, 350, 358, 358, 579, 579, 771, 771, 914, 914]}, "dispersion_cm-1": {"(ζ, 0, 0)": {"ζ = 0": [0, 0, 0, 125, 148, 162, 167, 175, 204, 237, 256, 259, 291, 318, 320, 360, 364, 459, 557, 574, 769, 784, 916, 928], "ζ = 1/8*": [26, 29, 41, 124, 144, 161, 167, 176, 201, 229, 256, 264, 291, 312, 327, 363, 364, 456, 558, 573, 769, 784, 917, 928], "ζ = 1/4*": [51, 55, 80, 121, 133, 158, 169, 177, 194, 213, 258, 268, 293, 307, 335, 360, 375, 446, 560, 572, 771, 782, 918, 926], "ζ = 3/8*": [75, 79, 107, 117, 120, 154, 170, 175, 187, 197, 261, 267, 297, 304, 343, 356, 393, 430, 563, 569, 774, 780, 920, 924], "ζ = 1/2": [97, 97, 98, 98, 142, 142, 173, 173, 187, 187, 264, 264, 300, 300, 350, 350, 412, 412, 566, 566, 777, 777, 922, 922]}, "(0, ζ, 0)": {"ζ = 0": [0, 0, 0, 92, 149, 162, 167, 180, 209, 239, 256, 259, 295, 315, 320, 360, 364, 453, 557, 574, 772, 788, 916, 928], "ζ = 1/4*": [41, 52, 87, 111, 150, 169, 178, 180, 208, 226, 259, 261, 291, 314, 330, 356, 364, 440, 560, 575, 772, 786, 916, 926], "ζ = 1/2": [78, 95, 135, 139, 166, 171, 188, 194, 209, 217, 263, 266, 284, 307, 345, 348, 362, 408, 567, 578, 772, 781, 916, 921], "ζ = 3/4*": [105, 119, 131, 143, 158, 165, 207, 209, 232, 235, 264, 273, 283, 300, 334, 353, 359, 375, 574, 581, 769, 776, 915, 916], "ζ = 1": [109, 123, 134, 143, 148, 151, 215, 223, 243, 254, 254, 277, 285, 299, 325, 354, 357, 361, 577, 582, 767, 773, 914, 915]}, "(0, 0, ζ)": {"ζ = 0": [0, 0, 0, 92, 148, 162, 167, 175, 180, 237, 259, 291, 315, 319, 360, 364, 364, 380, 557, 590, 769, 772, 916, 928], "ζ = 1/4*": [44, 50, 91, 97, 148, 163, 176, 183, 189, 224, 264, 294, 314, 319, 358, 363, 363, 368, 561, 587, 768, 772, 916, 926], "ζ = 1/2": [85, 89, 112, 152, 158, 168, 182, 194, 209, 212, 267, 299, 308, 320, 338, 355, 360, 361, 569, 582, 768, 772, 915, 921], "ζ = 3/4*": [105, 117, 136, 144, 149, 154, 209, 219, 220, 240, 260, 295, 298, 300, 325, 354, 358, 361, 578, 578, 767, 773, 914, 917], "ζ = 1": [109, 123, 134, 143, 148, 151, 215, 223, 243, 254, 254, 277, 285, 299, 325, 354, 357, 361, 577, 582, 767, 773, 914, 915]}}, "density_of_states": {"bin_width_cm-1": 50, "percent_of_modes": [1, 5, 14, 13, 8, 12, 9, 12, 1, 0, 0, 8, 0, 0, 0, 8, 0, 0, 8]}, "mean_frequency_cm-1": 363, "mean_frequency_by_element_cm-1": {"Ca": 216, "O": 412}, "debye_temperature_of_the_mean_frequency_K": 696, "widest_gap_cm-1": 177, "branch_groups": [{"branches": 18, "range_cm-1": [0, 459], "kinetic_energy_percent": {"O": 67, "Ca": 33}}, {"branches": 2, "range_cm-1": [557, 590], "kinetic_energy_percent": {"O": 99}}, {"branches": 2, "range_cm-1": [767, 788], "kinetic_energy_percent": {"O": 100}}, {"branches": 2, "range_cm-1": [914, 928], "kinetic_energy_percent": {"O": 100}}], "zero_point_energy_meV_per_atom": 67.4, "vibrational_free_energy_meV_per_atom": {"50 K": 67, "100 K": 66, "200 K": 56, "298 K": 38, "600 K": -51, "1000 K": -225}, "vibrational_entropy_J_per_K_mol_atoms": {"50 K": 1.2, "100 K": 5.1, "200 K": 13.6, "298 K": 20.5, "600 K": 35.4, "1000 K": 47.4}, "isochoric_heat_capacity_J_per_K_mol_atoms": {"50 K": 3.0, "100 K": 8.7, "200 K": 15.6, "298 K": 19.0, "600 K": 22.9, "1000 K": 24.1}, "isochoric_specific_heat_at_298_K_J_per_g_K": 0.864, "mean_on_site_force_constant_N_per_m": {"Ca": 132, "O": 227}, "rms_displacement_along_one_axis_at_298_K_Å": {"Ca": 0.099, "O": 0.112}, "rms_displacement_along_one_axis_at_0_K_Å": {"Ca": 0.05, "O": 0.064}, "rms_displacement_by_axis_at_298_K_Å": {"Ca": {"a": 0.106, "b": 0.097, "c": 0.093}, "O": {"a": 0.123, "b": 0.107, "c": 0.104}}}, "structure": {"cell": {"a": 5.656, "b": 6.08, "c": 5.607}, "sites": [["Ca", "4a", 0, 0, 0], ["O", "4a", 0, 0, 0.468], ["O", "8b", 0.1319, 0.1465, 0.6217]], "relaxed_in": "r²SCAN", "starting_structure": "a calculated one from the Open Quantum Materials Database"}, "ground_state": {"method": "r²SCAN", "program": "dft", "energy_above_hull_meV_per_atom": 89, "magnetic_order": "none"}, "notes_on_the_results": {"notes": ["The optical frequencies at Γ are without the shift of the longitudinal modes, which takes none above the highest.", "The zone's boundary is listed only where a wave doubles the cell. The softest mode there has 62% of its kinetic energy on Ca and 38% on O. Ca moves furthest."]}, "run_times": {"this_property": ["r²SCAN single point, 15 runs (8 atoms, 256 k-points): 12 to 17 s each on 4 vCPUs (AMD EPYC), summing to 3.9 min.", "r²SCAN single point, 68 runs: from 8 s (16 atoms, 128 k-points) to 20 s (32 atoms, 64 k-points) on 16 vCPUs (AMD EPYC), summing to 14 min.", "r²SCAN DFPT permittivity and Born charges with their ground state (8 atoms, 96 k-points, further k-points of its own for the field's response): 16 s on 4 vCPUs (AMD EPYC).", "phonopy, phonon spectrum and thermal properties from given force constants (8 atoms): 3 s on 4 vCPUs (Intel Xeon).", "phonopy, phonon density of states from given force constants (8 atoms): 2 s on 4 vCPUs (Intel Xeon).", "phonopy, phonon dispersion from given force constants (8 atoms): 2 s on 4 vCPUs (Intel Xeon).", "Together these used 4.1 vCPU-hours."]}}